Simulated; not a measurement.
{"formula": "Al2SnO4", "space_group": "Ama2", "property": "band gap", "method": {"name": "HSE06, without phonons or spin–orbit coupling, but for the values that name the coupling", "program": "dft"}, "notes": ["The change that spin–orbit coupling makes to the gap is from HSE06 made self-consistent with it.", "Coordinates of k are in the reciprocal axes of the conventional cell."], "values": {"band_gap_eV": 4.68, "gap_type": "indirect", "valence_top_at": "zone-boundary point k = (0, 0.5, 0.5)", "conduction_bottom_at": "Γ", "least_direct_gap_eV": 4.73, "least_direct_gap_at": "zone-boundary point k = (0, 0.5, 0.5)", "band_gap_with_spin_orbit_eV": 4.66, "least_direct_gap_with_spin_orbit_eV": 4.72}, "structure": {"cell": {"a": 8.311, "b": 9.404, "c": 5.036}, "sites": [["Al", "8c", 0.0533, 0.1704, 0], ["Sn", "4b", 0.25, 0.051, 0.4803], ["O", "4a", 0, 0, 0.0947], ["O", "4b", 0.25, 0.1839, 0.1405], ["O", "8c", 0.0666, 0.1977, 0.6534]], "relaxed_in": "r²SCAN", "starting_structure": "a calculated one, made by putting other elements into a structure from the Materials Project or the Crystallography Open Database and relaxing it with the learned potential PET-OMat"}, "ground_state": {"method": "r²SCAN", "program": "dft", "energy_above_hull_meV_per_atom": 82, "band_gap_eV": 4.06, "band_gap_with_spin_orbit_eV": 4.04, "magnetic_order": "none"}, "notes_on_the_results": {"on_the_method": {"known_error": "In our tests on crystals other than halides to which it gave 4 to 6 eV, HSE06 missed 14 measured band gaps by 0.4 eV on average, nearly always too narrow, and 28 edges of absorption by as much, either way."}}, "run_times": {"this_property": ["HSE06 single point (14 atoms, 32 k-points): 24 s on 16 vCPUs (Intel Xeon).", "HSE06 single point with band energies (14 atoms, 24 k-points, bands at 1 k-point): 60 s on 16 vCPUs (Intel Xeon).", "HSE06+SOC single point with band energies (14 atoms, 24 k-points, bands at 1 k-point): 76 s on 16 vCPUs (Intel Xeon).", "Together these used 43 vCPU-minutes."]}}